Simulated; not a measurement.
{"formula": "CsPo2O6", "space_group": "Fd-3m", "property": "relaxed structure and formation energy", "method": {"name": "r²SCAN", "program": "our DFT code", "known_error": "On oxides and halides in our tests, it missed measured formation enthalpies by 0.07 eV per atom and volumes by 1% on average."}, "notes": ["A learned potential took the relaxation's first steps, and DFT finished it. No distortion of lower symmetry was looked for, except any that an order of spins or orbitals brings, so the crystal may be unstable against one.", "The values with spin–orbit coupling rest on a further run, with no atom moved. All the others leave it out. In our tests on six compounds, our DFT code and VASP differed by 0.01 eV per atom on average in the coupling's effect on the formation energy.", "The hull is built from a list of measured and predicted phases of these elements, in the same method. Most of those were relaxed by a learned potential and then loosely by DFT, which in a few left the potential's cell as it was.", "Without spin–orbit coupling, which lowers free atoms of Tl, Pb, Bi and Po, the cohesive energy is too high.", "The density takes Po's mass number as 209.", "The states at the Fermi level are averaged over about 0.1 eV.", "The formation energy is relative to bcc Cs, simple cubic Po and O₂ molecules.", "Nearly all the compounds of Po from which the hull is built are copies of like elements' compounds, so a missing competing phase is likelier than usual.", "Polonium has no stable isotope, so this crystal is radioactive."], "caution": "Some of these results are doubtful; see the notes after them.", "structure": {"origin_choice": 2, "cell": {"a": 10.929}, "sites": [["Cs", "8a", 0.125, 0.125, 0.125], ["Po", "16d", 0.5, 0.5, 0.5], ["O", "48f", 0.4301, 0.125, 0.125]], "relaxed_in": "r²SCAN", "before_relaxation": {"source": "a guess, made by putting other elements into another crystal's structure, with its cell estimated from like compounds, by learned potentials and a fit to DFT's volumes", "space_group": "R-3m", "cell": {"a": 7.667, "c": 18.901}, "sites": [["Cs", "6c", 0, 0, 0.3721], ["Po", "3a", 0, 0, 0], ["Po", "9d", 0.5, 0, 0.5], ["O", "18h", 0.1332, 0.8668, 0.192], ["O", "18h", 0.1328, 0.8672, 0.9412]]}}, "values": {"formation_energy_eV_per_atom": -1.014, "energy_above_hull_meV_per_atom": 31, "cohesive_energy_eV_per_atom": 3.47, "band_gap_eV": 0.0, "states_at_fermi_level_per_eV_per_atom": 0.05, "unenhanced_sommerfeld_coefficient_mJ_per_K2_per_mol_of_atoms": 0.12, "density_g_per_cm3": 6.58, "volume_Å3_per_atom": 18.13, "magnetic_order": "none", "formation_energy_with_spin_orbit_eV_per_atom": -0.849, "band_gap_with_spin_orbit_eV": 0.0, "states_at_fermi_level_with_spin_orbit_per_eV_per_atom": 0.05, "dimensions_of_bonding": 3, "is_polar": false, "nearest_neighbours_Å": {"Po–O": 2.08, "Cs–O": 3.33}, "neighbours": {"Cs": "6 O at 3.33 Å [CsO₆ octahedron; 12 more O at 3.91 Å]", "Po": "6 O at 2.08 Å [PoO₆ octahedron]", "O": "2 Po at 2.08 Å (137° apart) and 1 Cs at 3.33 Å"}, "shortest_distances_of_other_pairs_Å": {"Po–Po": 3.86}, "lowest_mixture_of_other_formulas": [{"formula": "PoO2", "space_group": "Pbca", "share_of_atoms": 0.667, "formation_energy_eV_per_atom": -1.09, "structure_is_by_analogy": true}, {"formula": "CsO2", "space_group": "C2/c", "share_of_atoms": 0.333, "formation_energy_eV_per_atom": -0.957, "structure_is_from": "our own calculations"}], "energy_above_that_mixture_meV_per_atom": 31}, "notes_on_the_results": {"notes": ["The crystal's relaxation began in space group R-3m with 18 atoms in the primitive cell, and ended within 0.03 Å of the higher symmetry of space group Fd-3m.", "Through its 6 O, Po shares corners with 6 Po (Po–O–Po 137°). That count leaves out Cs.", "The PoO₂ in the mixture lies 73 meV per atom below a measured form, which is in space group Fm-3m (COD 1534201).", "No other structure of this formula was found to lie lower.", "The relaxed crystal is itself among the listed phases, one built by analogy with a form of CsTe₂O₆.", "No moments survive from a start with parallel spins.", "It has no gap, as the valence and conduction bands overlap, by at least 0.31 eV.", "With spin–orbit coupling it has no gap, as the valence and conduction bands overlap by at least 0.28 eV. Without it there is none, as they overlap by at least 0.31 eV. The two overlaps come from different k-points, so a change in them needn't all be the coupling's.", "Its bands, in r²SCAN, touch or overlap only slightly, and that functional can close a real gap."]}, "run_times": {"relaxation_and_ground_state": ["The learned potential PET-MAD, first guess at the structure, which DFT may not use (18 atoms): 13 s on 4 vCPUs (Intel Xeon).", "Our DFT code, r²SCAN single point, 4 runs (18 atoms): from 9 s (4×4×4 k-mesh, light settings) to 36 s (3×3×3 k-mesh, spin-polarised) on 4 vCPUs (Intel Xeon), summing to 83 s.", "Our DFT code, r²SCAN relaxation, 2 runs (18 atoms): 20 s (5×5×5 k-mesh, 5 steps) and 75 s (4×4×4 k-mesh, 13 steps) on 16 vCPUs (Intel Xeon).", "Our DFT code, r²SCAN single point with band energies, 2 runs (18 atoms, 4×4×4 k-mesh): 33 s (bands at 23 k-points) and 44 s (bands at 33 k-points) on 4 vCPUs (Intel Xeon).", "Our DFT code, r²SCAN single point with band energies (18 atoms, 4×4×4 k-mesh, bands at 97 k-points): 20 s on 16 vCPUs (Intel Xeon).", "Our DFT code, r²SCAN single point with density of states (18 atoms, 4×4×4 k-mesh, 8×8×8 k-mesh for the density of states): 31 s on 4 vCPUs (Intel Xeon).", "Our DFT code, r²SCAN+SOC single point with density of states (18 atoms, 4×4×4 k-mesh, 8×8×8 k-mesh for the density of states): 1.9 min on 16 vCPUs (Intel Xeon).", "Our DFT code, r²SCAN+SOC single point with band energies (18 atoms, 4×4×4 k-mesh, bands at 9 k-points): 40 s on 16 vCPUs (Intel Xeon).", "Together these used 86 vCPU-minutes."]}}